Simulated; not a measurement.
{"formula": "HfTi2Ru", "space_group": "P4/mmm", "property": "Bader charges", "method": {"name": "r²SCAN, with Bader's analysis of the density", "program": "our DFT code", "known_error": "In our tests on over 100 crystals, our DFT code's and VASP's mean charges of an element differed by 0.01 e in the median, and by about 0.3 e at most, in perchlorates, where our DFT code's match a calculation with all the electrons."}, "notes": ["A Bader charge is not an oxidation state: in a salt it's usually smaller, and in an alloy it also counts how the atoms share the space.", "Our own script averages the atoms' charges, and gives any maximum of the density on a bond between two like atoms of a non-metal or metalloid to those atoms.", "Electrons between the atoms, as in an electride, count as an atom's unless the density has a maximum there.", "The values leave out spin–orbit coupling."], "structure": {"cell": {"a": 3.1, "c": 7.038}, "sites": [["Hf", "1a", 0, 0, 0], ["Ti", "2h", 0.5, 0.5, 0.2874], ["Ru", "1b", 0, 0, 0.5]], "relaxed_in": "r²SCAN", "starting_structure": "a calculated one from the Alexandria database"}, "values": {"mean_charges_e": {"Hf": -0.24, "Ti": 0.99, "Ru": -1.73}, "mean_basin_volumes_Å3": {"Hf": 22.2, "Ti": 11.8, "Ru": 21.8}}, "ground_state": {"method": "r²SCAN", "program": "our DFT code", "energy_above_hull_meV_per_atom": 73, "magnetic_order": "none"}, "notes_on_the_results": {"notes": ["The remaining notes are on the crystal's structure and ground state.", "Another structure of this formula, one from Alexandria in space group Immm, lies 67 meV per atom below the crystal."]}, "run_times": {"this_property": ["Our DFT code, r²SCAN single point with Bader charges (4 atoms, 3,072 k-points): 15 s on 4 vCPUs (AMD EPYC)."]}}